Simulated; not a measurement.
{"formula": "Sr2Cu2Ag", "space_group": "Immm", "property": "electric field gradients and quadrupole couplings", "method": {"name": "r²SCAN", "program": "dft", "known_error": "In our tests on 74 crystals, 83 quadrupole couplings of various elements lay typically 10% from the measured ones, and within 25% four times in five, though small ones can be far off."}, "notes": ["The gradients are for atoms at rest. Vzz is the tensor's principal value of largest size. A coupling is the size of eQVzz/h, for the isotope's tabulated quadrupole moment Q (Stone, IAEA, INDC(NDS)-0833, 2021)."], "caution": "Some of these results are doubtful; see the notes after them.", "structure": {"cell": {"a": 4.532, "b": 5.71, "c": 9.311}, "sites": [["Sr", "4i", 0, 0, 0.2997], ["Cu", "4g", 0, 0.2731, 0], ["Ag", "2b", 0, 0.5, 0.5]], "relaxed_in": "r²SCAN", "starting_structure": "a calculated one from the Open Quantum Materials Database"}, "values": {"sites": {"Sr": {"Vzz_1e21_V_per_m2": 3.59, "asymmetry": 0.85, "isotope": "87Sr", "quadrupole_coupling_size_MHz": 26.4, "highest_NQR_line_MHz": 4.14}, "Cu": {"Vzz_1e21_V_per_m2": 5.21, "asymmetry": 0.43, "Vzz_axis": "along c", "isotope": "63Cu", "quadrupole_coupling_size_MHz": 27.7, "highest_NQR_line_MHz": 14.3}, "Ag": {"Vzz_1e21_V_per_m2": 8.53, "asymmetry": 0.7}}}, "ground_state": {"method": "r²SCAN", "program": "dft", "energy_above_hull_meV_per_atom": 87, "magnetic_order": "none"}, "notes_on_the_results": {"notes": ["By Löwdin's projections, Cu's d orbitals hold 9.79 electrons, and dxy + dx²−y² − (dxz + dyz)/2 − dz² is +0.01, with z along the axis of Vzz. These counts move charge from anions to cations, so they compare only between sites with like neighbours, and to about 0.03 electron. A positive imbalance makes Vzz more positive, but uneven p orbitals, which aren't counted, often outweigh it.", "At Sr and Ag, a coarser mesh of k-points may change the gradient by up to a quarter, or by 0.04 × 10²¹ V/m² where it is small.", "Where the asymmetry is near 1, Vzz's sign and axis say little."]}, "run_times": {"this_property": ["r²SCAN single point with electric field gradients (5 atoms, 3,645 k-points): 13 s on 16 vCPUs (AMD EPYC).", "r²SCAN single point with electric field gradients (5 atoms, 1,568 k-points): 35 s on 4 vCPUs (AMD EPYC).", "r²SCAN single point (5 atoms, 756 k-points): 22 s on 16 vCPUs (AMD EPYC).", "Together these used 12 vCPU-minutes."]}}